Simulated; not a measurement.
{"formula": "CsLiPb2Br6", "space_group": "R3", "property": "refractive index and optical absorption", "method": {"name": "r²SCAN with spin–orbit coupling, by independent particles, with the shift that would give HSE06's gap without the coupling, and without excitons, local fields or phonons", "program": "dft", "known_error": "In our tests it missed 15 measured gaps of compounds of Tl, Pb or Bi by 0.4 eV on average, mostly too low, and eight refractive indices were 4% too high."}, "notes": ["Each transition is smeared by 0.1 eV, which limits how well an onset is placed.", "If this is a halide perovskite, its gap with the coupling is far too narrow: in our tests by 0.5 eV with germanium, and in static cubic cells by 1.1 to 2.1 with tin and 1.5 with lead.", "The remaining notes are on the crystal's structure and ground state.", "Without spin–orbit coupling, the gap in r²SCAN+rVV10 of a halide of Tl or Pb is typically about 10% too narrow.", "With spin–orbit coupling a gap in r²SCAN+rVV10 is usually too narrow, so it needn't be nearer the real one than the gap without."], "structure": {"cell": {"a": 7.672, "c": 20.8}, "sites": [["Cs", "3a", 0, 0, 0], ["Li", "3a", 0, 0, 0.4533], ["Pb", "3a", 0, 0, 0.264], ["Pb", "3a", 0, 0, 0.7861], ["Br", "9b", 0.0014, 0.319, 0.5299], ["Br", "9b", 0.0177, 0.5669, 0.0357]], "relaxed_in": "r²SCAN+rVV10", "starting_structure": "a calculated one from the Alexandria database"}, "values": {"refractive_index_at_long_wavelengths": 2.11, "electronic_permittivity": 4.44, "refractive_index_at_589_nm": 2.3, "refractive_index_at_589_nm_by_polarisation": {"across c": 2.28, "along c": 2.33}, "birefringence_at_long_wavelengths": 0.025, "birefringence_at_589_nm": 0.045, "abbe_number": null, "onset_of_direct_absorption_at_1_per_μm_eV": 2.41, "onset_above_band_gap_eV": 0.09, "onset_of_direct_absorption_at_10_per_μm_eV": 3.0, "direct_absorption_at_589_nm_per_μm": 0, "efficiency_of_an_ideal_solar_cell_0.5_μm_thick_by_direct_absorption_percent": 13.3}, "ground_state": {"method": "r²SCAN+rVV10", "program": "dft", "energy_above_hull_meV_per_atom": 85, "magnetic_order": "none"}, "notes_on_the_results": {"notes": ["Every transition is moved up by 0.32 eV, which without the coupling would make the least direct gap 3.40 eV, as in HSE06. The coupling narrows r²SCAN's least direct gap by 1.02 eV, to 2.06 eV, which the shift makes 2.38 eV. It narrows r²SCAN's band gap by 1.05 eV, and the same change turns the 3.36 eV in HSE06 into 2.31 eV.", "The polarisations' onsets lie close together: their spread, from where one reaches 1 per μm to where all do, is 0.01 eV.", "Up to 9 eV, the mean ε₂, smoothed by 0.1 eV, has a peak of 4.6 at 4.7 eV.", "The mean index rises by 0.2310 from 656 to 486 nm, for an Abbe number of 5.6, which doesn't count, since the crystal absorbs at or near those wavelengths.", "Sunlight (AM1.5G) offers 8.7 mA/cm² above the band gap of 2.31 eV, of which a film 500 nm thick on a mirror, with no reflection at its front, absorbs 7.2 by direct transitions. With only the radiative loss of a perfect absorber with that gap, a film's efficiency would be 13.3%.", "Without the coupling, by the same functional and shift, absorption would reach 1 per μm at 3.42 eV, which is 0.06 eV above its band gap of 3.36 eV; the index at 589 nm would be 2.15; the Abbe number would be 12.1; a film's efficiency would be 1.5%."]}, "run_times": {"this_property": ["r²SCAN single point, 2 runs (10 atoms): 11 s (3×3×3 k-mesh) and 25 s (5×5×5 k-mesh) on 4 vCPUs (Intel Xeon).", "r²SCAN single point with band energies, 2 runs (10 atoms, 3×3×3 k-mesh): 19 s (bands at 18 k-points) and 35 s (bands at 51 k-points) on 4 vCPUs (Intel Xeon).", "HSE06 single point with band energies (10 atoms, 16 k-points, bands at 1 k-point): 19 s on 16 vCPUs (Intel Xeon).", "r²SCAN+SOC single point with band energies (10 atoms, 3×3×3 k-mesh, with a search for the band edges over many further k-points): 16 s on 16 vCPUs (Intel Xeon).", "r²SCAN+SOC single point with independent-particle optics (10 atoms, 4×4×4 k-mesh, 12×12×12 k-mesh for the optics, 204 bands): 11 min on 16 vCPUs (Intel Xeon).", "r²SCAN single point with independent-particle optics (10 atoms, 4×4×4 k-mesh, 12×12×12 k-mesh for the optics, 102 bands): 39 s on 16 vCPUs (AMD EPYC).", "r²SCAN single point with independent-particle optics (10 atoms, 4×4×4 k-mesh, 102 bands, k·p interpolation between the k-points): 59 s on 4 vCPUs (Intel Xeon).", "Together these used 3.5 vCPU-hours."]}}